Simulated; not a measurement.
{"material": "amorphous SiO₂/largely crystalline HfO₂ with an oxide layer of 50% Gd and 50% Ge", "family": "dipole layers between amorphous silica and largely crystalline hafnia", "design": {"dopant": "Ge", "codopant": "Gd", "share": 50}, "added_cations_1e14_per_cm2": {"Gd": 3.63, "Ge": 3.63}, "method": "Learned potentials made this structure. NEP89 quenched the two films, and PET-MAD relaxed them, and then, with every mass set to 25 u, melted the middle of the stack at 5000 K, held it at 3200 K for 4.5 ps, cooled it to 1400 K in 9 ps and then to 100 K, and relaxed it. r²SCAN in VASP at 420 eV (PAW, Γ point, dipole correction) then relaxed it for up to 12 steps, towards 0.12 eV/Å. Atoms tagged 0 stayed where the potentials put them, and those tagged 2 moved as one body. A threshold shift is the vacuum step of a blank, which is the same stack with a layer of HfO₂, less this stack's. The learned potential is poor for open 4f shells, so it melted Y in place of Gd, and only the DFT relaxation tells the two apart. There Gd is trivalent, with its 4f electrons held in the core, so their levels are left out of the gap. Our DFT code has no PAW file of Eu, Gd or Yb with 4f in the core, so VASP calculated these cells. The undoped ones are our DFT code's.", "check_against_measurements": "This method missed its check: for six elements, differences between mean shifts were 0.32 V off, where 0.25 was allowed and predicting no change gives 0.44. That supports a large change's direction, and not its size. The other quantities are unchecked. Measured with Gd alone, in other stacks: about −0.35 V from a cap of unknown dose, though +0.11 V without the gate's silicon overlayer (Caraveo-Frescas et al., Applied Physics Letters, 2012). No measured shift was compared for Ge.", "limits": "There is no silicon channel, gate metal or fixed charge, and the layer was put at the interface by hand. The potentials have no explicit long-range electrostatics. PET-MAD's energies favour large dipoles more than r²SCAN's do, so it probably exaggerates differences between layers. The slab's free faces can set its gap. The melt's height is fixed by an assumed volume for each oxide, which the added thickness mostly repeats.", "note": "This is one small glass. Its step scatters from glass to glass by 0.6 to 1.2 V, depending on the layer, so only the mean of many is a prediction. A state's shares are of its weight inside VASP's PAW spheres, and another division would give other shares.", "zero_of_the_shifts": "The blank only adds HfO₂ to HfO₂, which should shift nothing, yet its vacuum step lies 0.26 ± 0.05 V from that of the stack with no layer, for an unknown cause. So the zero of these shifts is unsure by about that much, and those from the blank were mostly more negative than the measured ones.", "threshold_shift_of_all_cells_V": {"mean": -0.28, "standard_error": 0.069, "cells": 125, "mean_from_the_stack_with_no_layer": -0.024}, "r2SCAN": {"vacuum_step_hafnia_less_silica_eV": -1.323, "slab_gap_eV": 4.104, "highest_filled_state_shares": {"Si": 0.0, "O": 0.95, "Hf": 0.0, "Gd": 0.04, "Ge": 0.0}, "lowest_empty_state_shares": {"Si": 0.0, "O": 0.15, "Hf": 0.85, "Gd": 0.0, "Ge": 0.0}, "threshold_shift_V": -0.543, "largest_force_left_eV_per_angstrom": 0.197, "dopants": {"Gd": {"effective_coordination_number": 5.16, "oxygen_bond_angstrom": 2.295, "share_of_its_oxygens_on_Si": 0.43, "share_of_its_oxygens_on_Hf": 0.62}, "Ge": {"effective_coordination_number": 3.96, "oxygen_bond_angstrom": 1.754, "share_of_its_oxygens_on_Si": 0.36, "share_of_its_oxygens_on_Hf": 0.43}}, "Si_O_Si_bridges": 42, "oxygens_on_one_Si": 12, "O_O_bonds": 0}, "structure_from_the_learned_potentials": {"cell_angstrom": [10.5, 10.5, 29.0], "elements": "Si O O O O Si O Si O O O O O O O O Si O O O O Si Si O Si Si Si Si O O O O O O O O O Si O O O Si Si O O O Si O Si Si Si Si O O Si O O O O O O O Si Si O O Si Si O Si O O O O O O O Hf O O O O O O Hf Hf Hf Hf Hf Hf Hf O O Hf Hf Hf Hf Hf Hf Hf Hf Hf Hf O O O O O Hf O O O Hf O O Hf O O O O O O O O O O O O O Hf O O Hf O O O O O Hf O O O O O O Gd O O Gd O O O Ge O Ge O O Ge O O O O Ge O Gd Gd", "tags": "0000011001100101111111111000100010000001101111100111010010010100111111102211121211121211122221211111122122122111212211122212221222112222111221121111111111111111111111", "positions_angstrom": [[9.438, 1.567, 7.213], [3.667, 6.087, 7.372], [10.252, 8.343, 5.592], [7.912, 2.169, 7.366], [0.241, 3.894, 8.494], [0.473, 7.296, 11.388], [3.633, 9.679, 12.783], [0.986, 3.529, 7.12], [6.335, 0.138, 7.127], [6.434, 5.845, 11.582], [4.447, 10.494, 10.426], [3.45, 8.221, 8.895], [4.907, 9.695, 5.235], [2.598, 1.815, 9.625], [9.073, 8.654, 8.091], [7.52, 5.193, 13.838], [2.111, 9.265, 13.221], [6.228, 10.206, 12.501], [0.964, 5.967, 10.487], [7.441, 0.128, 14.789], [1.657, 8.069, 12.196], [6.184, 7.07, 10.57], [7.608, 9.927, 13.336], [5.164, 6.36, 13.923], [10.274, 5.031, 9.601], [6.342, 1.71, 7.482], [2.511, 9.424, 8.305], [1.383, 8.343, 5.796], [9.999, 6.626, 12.482], [2.467, 2.821, 7.243], [5.47, 8.047, 7.176], [5.261, 2.635, 6.666], [5.263, 3.928, 13.124], [9.355, 0.16, 6.432], [1.267, 4.969, 6.446], [10.402, 2.577, 6.357], [9.43, 6.233, 8.832], [3.481, 10.419, 5.647], [10.253, 1.352, 8.607], [1.586, 10.09, 9.43], [5.407, 6.466, 9.288], [2.72, 5.62, 6.126], [7.513, 4.693, 15.445], [2.568, 3.773, 12.541], [5.493, 1.823, 8.941], [5.235, 8.151, 11.286], [3.952, 2.967, 12.758], [7.583, 8.795, 5.847], [6.082, 9.27, 6.312], [4.239, 1.564, 9.989], [4.899, 9.66, 11.738], [9.019, 7.708, 9.362], [2.229, 6.995, 5.362], [0.373, 1.35, 11.078], [9.071, 9.065, 6.503], [2.196, 9.582, 5.077], [8.858, 0.206, 12.583], [1.453, 8.596, 7.402], [3.56, 4.339, 5.459], [7.574, 7.726, 10.08], [3.37, 10.364, 7.287], [10.129, 8.265, 10.416], [4.518, 7.212, 8.184], [3.714, 2.834, 6.146], [7.94, 8.353, 13.481], [9.678, 4.205, 10.814], [10.308, 0.911, 12.524], [6.043, 5.311, 13.035], [7.372, 3.118, 18.342], [1.075, 1.12, 9.629], [4.476, 2.442, 11.295], [3.457, 1.497, 5.216], [0.284, 9.735, 21.897], [3.788, 1.961, 22.105], [0.907, 3.347, 15.767], [9.738, 1.034, 15.836], [3.867, 0.925, 18.306], [7.287, 0.489, 23.485], [5.493, 3.64, 20.143], [7.282, 9.735, 21.898], [3.671, 3.403, 18.185], [4.07, 6.378, 19.115], [2.04, 3.246, 20.266], [5.534, 6.896, 23.916], [7.404, 4.62, 19.703], [3.786, 0.487, 23.484], [9.096, 1.896, 18.586], [7.381, 9.82, 19.735], [2.241, 7.286, 18.595], [2.035, 8.326, 22.381], [9.035, 3.079, 22.401], [9.033, 4.453, 23.87], [2.036, 1.639, 23.921], [5.464, 7.666, 18.113], [5.535, 8.326, 22.381], [0.294, 9.774, 19.797], [2.0, 1.801, 18.294], [5.409, 2.24, 18.375], [9.111, 6.965, 14.321], [3.606, 4.592, 19.816], [3.885, 10.057, 19.785], [7.284, 5.746, 23.496], [3.784, 5.746, 23.495], [5.551, 8.648, 20.14], [9.034, 6.895, 23.916], [5.533, 9.7, 23.848], [5.543, 9.38, 16.477], [2.033, 4.453, 23.87], [5.536, 3.078, 22.402], [2.135, 0.93, 16.484], [7.343, 8.518, 18.171], [0.262, 3.115, 18.319], [0.284, 5.745, 23.494], [2.024, 0.521, 19.909], [3.783, 4.486, 21.916], [0.286, 0.489, 23.484], [9.009, 0.596, 20.068], [5.8, 0.725, 19.748], [1.786, 5.769, 19.864], [0.284, 4.487, 21.914], [5.534, 4.454, 23.869], [7.285, 4.488, 21.915], [2.005, 8.494, 20.283], [0.285, 1.964, 22.105], [9.038, 9.698, 23.849], [2.034, 6.895, 23.914], [5.694, 1.553, 16.462], [3.785, 7.209, 22.099], [0.284, 7.209, 22.097], [9.035, 8.325, 22.381], [9.242, 5.623, 19.291], [8.287, 5.992, 16.049], [2.037, 3.078, 22.401], [9.036, 1.638, 23.923], [7.284, 7.209, 22.098], [7.287, 1.964, 22.107], [0.509, 8.468, 18.158], [6.667, 6.052, 18.625], [0.279, 4.451, 19.821], [5.538, 1.638, 23.923], [2.036, 9.7, 23.849], [3.613, 8.771, 18.268], [9.081, 8.552, 20.208], [3.78, 9.734, 21.896], [9.739, 8.157, 15.705], [0.568, 9.878, 16.223], [5.972, 4.552, 15.922], [9.051, 3.256, 20.29], [9.042, 7.242, 17.832], [8.447, 3.385, 15.541], [0.309, 5.562, 14.504], [10.229, 2.368, 13.372], [4.607, 5.643, 15.441], [4.432, 6.876, 16.588], [1.418, 5.044, 15.764], [0.927, 10.418, 13.157], [0.207, 0.577, 18.205], [6.761, 0.122, 16.391], [1.284, 5.997, 17.21], [2.253, 9.11, 14.823], [3.866, 1.814, 13.874], [7.782, 0.458, 17.8], [9.966, 2.559, 15.163], [3.085, 4.828, 15.244], [3.888, 0.364, 15.41], [0.574, 4.414, 12.46]]}, "structure_after_r2SCAN": {"cell_angstrom": [10.5, 10.5, 29.0], "elements": "Si O O O O Si O Si O O O O O O O O Si O O O O Si Si O Si Si Si Si O O O O O O O O O Si O O O Si Si O O O Si O Si Si Si Si O O Si O O O O O O O Si Si O O Si Si O Si O O O O O O O Hf O O O O O O Hf Hf Hf Hf Hf Hf Hf O O Hf Hf Hf Hf Hf Hf Hf Hf Hf Hf O O O O O Hf O O O Hf O O Hf O O O O O O O O O O O O O Hf O O Hf O O O O O Hf O O O O O O Gd O O Gd O O O Ge O Ge O O Ge O O O O Ge O Gd Gd", "tags": "0000011001100101111111111000100010000001101111100111010010010100111111102211121211121211122221211111122122122111212211122212221222112222111221121111111111111111111111", "positions_angstrom": [[9.438, 1.567, 7.213], [3.667, 6.087, 7.372], [10.252, 8.343, 5.592], [7.912, 2.169, 7.366], [0.241, 3.894, 8.494], [0.552, 7.202, 11.34], [3.701, 9.631, 12.795], [0.986, 3.529, 7.12], [6.335, 0.138, 7.127], [6.437, 5.878, 11.594], [4.492, 10.535, 10.482], [3.45, 8.221, 8.895], [4.907, 9.695, 5.235], [2.618, 1.806, 9.622], [9.073, 8.654, 8.091], [7.545, 5.102, 13.78], [2.194, 9.098, 13.16], [6.282, 10.116, 12.588], [0.986, 5.882, 10.421], [7.831, -0.098, 14.731], [1.796, 7.96, 12.066], [6.203, 7.07, 10.549], [7.736, 9.723, 13.256], [5.237, 6.359, 14.028], [10.252, 5.015, 9.584], [6.342, 1.71, 7.482], [2.511, 9.424, 8.305], [1.383, 8.343, 5.796], [10.124, 6.557, 12.481], [2.467, 2.821, 7.243], [5.47, 8.047, 7.176], [5.261, 2.635, 6.666], [5.194, 4.0, 13.113], [9.355, 0.16, 6.432], [1.267, 4.969, 6.446], [10.402, 2.577, 6.357], [9.43, 6.233, 8.832], [3.481, 10.419, 5.647], [10.253, 1.352, 8.607], [1.59, 10.085, 9.431], [5.418, 6.459, 9.276], [2.72, 5.62, 6.126], [7.554, 4.525, 15.364], [2.534, 3.617, 12.478], [5.503, 1.811, 8.927], [5.256, 8.163, 11.24], [3.981, 2.939, 12.719], [7.583, 8.795, 5.847], [6.082, 9.27, 6.312], [4.265, 1.586, 9.987], [4.962, 9.652, 11.747], [9.04, 7.707, 9.363], [2.229, 6.995, 5.362], [0.422, 1.327, 11.09], [9.071, 9.065, 6.503], [2.196, 9.582, 5.077], [8.937, -0.05, 12.384], [1.453, 8.596, 7.402], [3.56, 4.339, 5.459], [7.586, 7.739, 10.061], [3.37, 10.364, 7.287], [10.171, 8.205, 10.422], [4.518, 7.212, 8.184], [3.714, 2.834, 6.146], [7.99, 8.141, 13.381], [9.604, 4.194, 10.774], [10.353, 0.714, 12.474], [6.057, 5.336, 13.04], [7.741, 2.583, 18.245], [1.09, 1.116, 9.618], [4.553, 2.511, 11.243], [3.457, 1.497, 5.216], [0.675, 9.141, 21.784], [4.18, 1.367, 21.992], [0.974, 3.103, 15.576], [9.861, 0.972, 16.198], [4.214, 0.479, 18.287], [7.678, -0.105, 23.373], [5.87, 3.054, 20.072], [7.674, 9.141, 21.786], [4.085, 2.95, 18.103], [4.44, 5.93, 19.232], [2.425, 2.698, 20.166], [5.926, 6.302, 23.804], [7.784, 4.041, 19.628], [4.178, -0.107, 23.371], [9.469, 1.356, 18.413], [7.769, 9.285, 19.639], [2.654, 6.803, 18.421], [2.426, 7.732, 22.268], [9.427, 2.485, 22.288], [9.425, 3.859, 23.757], [2.428, 1.045, 23.808], [5.803, 7.104, 18.173], [5.927, 7.732, 22.268], [0.707, 9.243, 19.717], [2.372, 1.336, 18.324], [5.772, 1.738, 18.326], [9.161, 6.781, 14.281], [3.983, 4.091, 19.729], [4.302, 9.589, 19.735], [7.676, 5.151, 23.383], [4.176, 5.152, 23.382], [5.946, 8.097, 20.074], [9.426, 6.301, 23.803], [5.925, 9.106, 23.735], [5.869, 8.894, 16.273], [2.424, 3.859, 23.757], [5.928, 2.484, 22.289], [2.439, 0.65, 16.423], [7.648, 7.963, 18.115], [0.644, 2.632, 18.212], [0.676, 5.151, 23.381], [2.423, -0.038, 19.887], [4.174, 3.892, 21.803], [0.677, -0.105, 23.371], [9.386, 0.023, 19.914], [6.177, 0.173, 19.672], [2.157, 5.172, 19.551], [0.675, 3.893, 21.802], [5.926, 3.86, 23.757], [7.677, 3.894, 21.802], [2.324, 7.874, 20.179], [0.677, 1.37, 21.993], [9.429, 9.104, 23.736], [2.425, 6.301, 23.802], [5.993, 1.109, 16.394], [4.177, 6.615, 21.986], [0.676, 6.615, 21.985], [9.427, 7.73, 22.268], [9.567, 5.056, 19.221], [8.385, 5.762, 16.007], [2.428, 2.484, 22.288], [9.428, 1.044, 23.81], [7.676, 6.614, 21.985], [7.678, 1.369, 21.994], [0.946, 8.075, 18.015], [6.935, 5.459, 18.626], [0.628, 3.913, 19.717], [5.929, 1.044, 23.81], [2.428, 9.106, 23.736], [4.034, 8.324, 18.271], [9.485, 7.977, 20.073], [4.172, 9.14, 21.783], [9.861, 7.941, 15.629], [0.768, 9.604, 16.18], [6.018, 4.39, 15.853], [9.437, 2.678, 20.186], [9.482, 6.783, 17.817], [8.428, 3.179, 15.37], [0.28, 5.348, 14.457], [10.177, 2.07, 13.422], [4.612, 5.445, 15.416], [4.322, 6.431, 16.788], [1.454, 4.79, 15.645], [0.989, 10.241, 13.122], [0.644, 0.117, 18.203], [7.054, -0.347, 16.298], [1.32, 5.695, 17.111], [2.355, 8.841, 14.735], [4.016, 1.746, 13.793], [8.069, -0.092, 17.742], [9.955, 2.346, 15.198], [3.11, 4.651, 15.073], [4.144, 0.151, 15.224], [0.51, 4.202, 12.446]]}, "run_times": ["melt and quench of 2 cells with the learned potential PET-MAD, 64 runs (166 atoms): 2,104 to 4,694 s each on 4 vCPUs (AMD EPYC, Intel Xeon).", "r²SCAN relaxation in VASP, 128 runs (166 atoms): 551 to 18,823 s each on 16 vCPUs (AMD EPYC, Intel Xeon).", "HSE06 single point in VASP, 4 runs (166 atoms): 1,430 to 2,333 s each on 16 vCPUs (AMD EPYC, Intel Xeon)."]}